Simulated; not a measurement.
{"series": "added O (3/2 for each (1×1) cell), on bare B2 (110) faces of the class: metal", "what_changes": "the material, and with it the slab's cell and thickness", "about": "These values are gathered from the members' own records, and the series may have further members that aren't given here. A pair of members is compared in the methods that have both. The methods disagree on it if two put it in opposite orders, each by more than any stated margin, and it's otherwise too close to tell if one is within that margin. Signs are counted likewise. A percentage is null where the mean size is within the margin. Agreement between methods doesn't show that they're right.", "quantities": [{"quantity": "the mean energy of 1/2 O₂(g) → O(surface), in eV", "methods_and_checks": ["r²SCAN+rVV10, on the lowest structures that a search on learned potentials and DFT's relaxations found. A mean or a change counts from the starting surface. RPBE and rev-vdW-DF2 are single points on the r²SCAN+rVV10 structures and lattice, and of those only rev-vdW-DF2 has dispersion. The cell keeps the untreated lattice, so a modified layer can be strained. Energies have no zero-point, thermal or spin–orbit terms, and none is a barrier. Against measurements, r²SCAN+rVV10 overbound atoms on metals by a mean 12% of their bonds (28% for halogens), where RPBE erred by 5%, and its shifts of levels were off by 38%. Both missed our marks."], "members": [{"member": "bare NiAl(110), at 13.0 per nm²", "note": "Back bonds broken in the cell: 52. Added atoms that lie beneath a neighbour: 6. Atoms other than H, N, O, S and halogens that lie over 1.2 Å from the starting places that they best match: 6 Al (up to 4.8 Å; 5 lifted by over 1.5 Å, and at most 4.5) and 4 Ni (up to 4.8 Å). With so many moved, another matching of the atoms could give far fewer broken and new bonds. New bonds among the surface's own atoms: 24 Ni–Ni. Its own record lists a doubt.", "r²SCAN+rVV10": -4.08, "RPBE": -3.45, "rev-vdW-DF2": -3.97}, {"member": "bare RuAl(110), at 12.0 per nm²", "note": "Back bonds broken in the cell: 69. Added atoms that lie beneath a neighbour: 7. Atoms other than H, N, O, S and halogens that lie over 1.2 Å from the starting places that they best match: 8 Al (up to 5.8 Å; 8 lifted by over 1.5 Å, and at most 4.5) and 7 Ru (up to 4.8 Å). With so many moved, another matching of the atoms could give far fewer broken and new bonds. New bonds among the surface's own atoms: 38 Ru–Ru, 3 Al–Ru and 1 Al–Al. Its own record lists a doubt.", "r²SCAN+rVV10": -3.82, "RPBE": -3.12, "rev-vdW-DF2": -3.73}], "agreement": {"margin": 0.03, "all methods": {"on_each_member's_sign": {"agree": 2, "disagree": 0}, "on_each_pair's_order": {"agree": 1, "disagree": 0}}, "RPBE against r²SCAN+rVV10": {"on_each_member's_sign": {"agree": 2, "disagree": 0}, "on_each_pair's_order": {"agree": 1, "disagree": 0}, "mean_difference": 0.665, "mean_absolute_difference_as_percent_of_the_mean_size": 16.8, "mean_absolute_difference_in_changes_between_members_as_percent_of_their_mean_size": 26.9}, "rev-vdW-DF2 against r²SCAN+rVV10": {"on_each_member's_sign": {"agree": 2, "disagree": 0}, "on_each_pair's_order": {"agree": 1, "disagree": 0}, "mean_difference": 0.1, "mean_absolute_difference_as_percent_of_the_mean_size": 2.5, "mean_absolute_difference_in_changes_between_members_as_percent_of_their_mean_size": 7.7}}}, {"quantity": "the change of the work function, in eV", "methods_and_checks": ["r²SCAN+rVV10, on the lowest structures that a search on learned potentials and DFT's relaxations found. A mean or a change counts from the starting surface. RPBE and rev-vdW-DF2 are single points on the r²SCAN+rVV10 structures and lattice, and of those only rev-vdW-DF2 has dispersion. The cell keeps the untreated lattice, so a modified layer can be strained. Energies have no zero-point, thermal or spin–orbit terms, and none is a barrier. Against measurements, r²SCAN+rVV10 overbound atoms on metals by a mean 12% of their bonds (28% for halogens), where RPBE erred by 5%, and its shifts of levels were off by 38%. Both missed our marks. A rebuilt layer's shift of levels depends on the structure that its search ended in, which all the methods share. In 76 such layers a second search moved it by a mean 22% (0.24 eV) in r²SCAN+rVV10, and by up to 2 eV, with a change of sign. It moved 78 plain overlayers' shifts by a mean 4%, and seven of those by 0.05 to 0.5 eV."], "members": [{"member": "bare NiAl(110), at 13.0 per nm²", "note": "Its own record lists a doubt.", "r²SCAN+rVV10": 0.0, "RPBE": 0.02, "rev-vdW-DF2": 0.1}, {"member": "bare RuAl(110), at 12.0 per nm²", "note": "Its own record lists a doubt.", "r²SCAN+rVV10": -0.29, "RPBE": -0.24, "rev-vdW-DF2": -0.24}], "agreement": {"margin": 0.03, "all methods": {"on_each_member's_sign": {"agree": 1, "disagree": 0, "too_close_to_tell": 1}, "on_each_pair's_order": {"agree": 1, "disagree": 0}}, "RPBE against r²SCAN+rVV10": {"on_each_member's_sign": {"agree": 1, "disagree": 0, "too_close_to_tell": 1}, "on_each_pair's_order": {"agree": 1, "disagree": 0}, "mean_difference": 0.035, "mean_absolute_difference_as_percent_of_the_mean_size": 24.1, "mean_absolute_difference_in_changes_between_members_as_percent_of_their_mean_size": 10.3}, "rev-vdW-DF2 against r²SCAN+rVV10": {"on_each_member's_sign": {"agree": 1, "disagree": 0, "too_close_to_tell": 1}, "on_each_pair's_order": {"agree": 1, "disagree": 0}, "mean_difference": 0.075, "mean_absolute_difference_as_percent_of_the_mean_size": 51.7, "mean_absolute_difference_in_changes_between_members_as_percent_of_their_mean_size": 17.2}}}]}